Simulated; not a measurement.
{"formula": "Ca4Bi6O13", "space_group": "Amm2", "property": "Pockels effect", "method": {"name": "r²SCAN perturbation theory for χ⁽²⁾, the Raman tensors, the Born charges and the vibrations at Γ, in a clamped cell at 0 K and at low optical frequency", "program": "The DFT code, with our own scripts for combining those by Veithen, Gonze and Ghosez's formula", "known_error": "In our tests on ten bulk crystals with gaps over 1.5 eV in r²SCAN, a main entry was typically 16% from the measured one and 0.6 to 1.3 times it, but three or four times off against films of AlN and GaN, and other entries were rougher."}, "notes": ["r is in Voigt's notation, with x, y and z along a, b and c. Symmetry gives the entries that aren't listed, and all change sign in the inverted crystal.", "Each largest value is over all polarisations of the light and directions of the field. The field's sense, which isn't given, is the one that makes r positive, and its parts' signs follow that.", "A field E changes the refractive index n by −n³rE/2.", "Where a cation has a lone pair, as Pb, Bi and Sn can, r²SCAN can greatly overstate the polar distortion, as it did in PbTiO₃ and Sn₂P₂S₆.", "The tests that give the known error had no compound of Bi.", "The values leave out spin–orbit coupling.", "The remaining notes are on the crystal's structure and ground state.", "With spin–orbit coupling a gap in r²SCAN is usually too narrow, so it needn't be nearer the real one than the gap without."], "values": {"largest_r_pm_per_V": 5.86, "largest_n3r_pm_per_V": 68.1, "largest_n3r_over_the_permittivity_along_the_field_pm_per_V": 1.65, "of_the_largest_r": {"light_polarised": "at θ = 45° from z and φ = 0° from x", "field": "at θ = 84° from z and φ = 0° from x", "electrons_part_pm_per_V": -0.12, "ions_part_pm_per_V": 5.98, "clamped_permittivity_along_the_field": 55.3, "vibrations_that_give_most": [{"frequency_cm-1": 58, "part_pm_per_V": 2.28, "kinetic_energy": "79% on Bi and 18% on O"}, {"frequency_cm-1": 195, "part_pm_per_V": 1.34, "kinetic_energy": "50% on O and 45% on Ca"}, {"frequency_cm-1": 120, "part_pm_per_V": 0.98, "kinetic_energy": "56% on Ca, 28% on Bi and 16% on O"}]}, "of_the_largest_n3r_over_the_permittivity": {"light_polarised": "at θ = 46° from z and φ = 0° from x", "field": "at θ = 27° from z and φ = 0° from x", "refractive_index": 2.261, "r_pm_per_V": 3.24, "electrons_part_pm_per_V": 0.03, "ions_part_pm_per_V": 3.22, "clamped_permittivity_along_the_field": 22.7, "vibrations_that_give_most": [{"frequency_cm-1": 58, "part_pm_per_V": 1.06, "kinetic_energy": "79% on Bi and 18% on O"}]}, "r_pm_per_V": {"r51": -5.83, "r23": -1.16, "r33": -1.08, "r42": 0.97, "r13": -0.2}, "electrons_parts_pm_per_V": {"r51": 0.13, "r23": -0.77, "r33": -0.31, "r42": -0.76, "r13": 0.11}, "ions_parts_pm_per_V": {"r51": -5.96, "r23": -0.39, "r33": -0.77, "r42": 1.74, "r13": -0.31}, "refractive_indices_for_light_polarised": {"along a": 2.369, "along b": 2.16, "along c": 2.163}}, "structure": {"cell": {"a": 7.229, "b": 17.476, "c": 5.935}, "sites": [["Ca", "8f", 0.2469, 0.2147, 0], ["Bi", "4c", 0.2722, 0, 0.0705], ["Bi", "4d", 0, 0.1118, 0.5495], ["Bi", "4e", 0.5, 0.1137, 0.5578], ["O", "2a", 0, 0, 0.1677], ["O", "4d", 0, 0.217, 0.7157], ["O", "4e", 0.5, 0.2203, 0.7059], ["O", "8f", 0.2432, 0.1536, 0.3559], ["O", "8f", 0.267, 0.0895, 0.84]], "relaxed_in": "r²SCAN", "starting_structure": "a calculated one from the Alexandria database"}, "ground_state": {"method": "r²SCAN", "program": "dft", "energy_above_hull_meV_per_atom": 4, "magnetic_order": "none"}, "notes_on_the_results": {"notes": ["The electrons' response keeps r²SCAN's own gap, which is about 2.3 eV on its k-mesh, though a mesh can miss the band edges. The cell is clamped, as above its acoustic resonances, so the part that a piezoelectric strain adds is left out.", "The product n³r is largest for about the same light and field as r.", "The remaining notes are on the crystal's structure and ground state.", "Without spin–orbit coupling, a wide gap in r²SCAN of an oxide of Bi is typically within about 10% of the measured edge of absorption."]}, "run_times": {"this_property": ["r²SCAN DFPT Raman tensors and χ⁽²⁾ with their ground state (23 atoms, 4×4×4 k-mesh, 448-point k-mesh for the density and further k-points of its own for the field's response): 8.7 min on 16 vCPUs (AMD EPYC).", "r²SCAN DFPT Γ-point phonons, permittivity and Born charges with their ground state (23 atoms, 48 k-points, 162-point k-mesh for the density and further k-points of its own for the field's response): 2.6 min on 16 vCPUs (AMD EPYC).", "Together these used 3.0 vCPU-hours."]}}